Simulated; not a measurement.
{"material": "amorphous Al₀.₈Zr₀.₂O₁.₁₆N₀.₂₉ on 4H-SiC", "family": "amorphous insulators on GaN and silicon carbide", "design": {"channel": "4H-SiC", "host": "Al", "guest": "Zr", "share": 0.2, "nitrogen": 0.2}, "what": "one periodic stack of amorphous Al₀.₈Zr₀.₂O₁.₁₆N₀.₂₉ and 4H-SiC(0001), with two interfaces", "formula": "Al37Zr9C120H24N15O63Si120", "method": "Quenched from the melt with the learned potential PET-MAD, and partly relaxed in r²SCAN with the channel's inner planes held. The barriers use this stack's line-up, HSE06 edges for the channel, and dielectric-dependent PBE0 edges for the vibrating glass. The channel is two mirrored halves, whose backs are capped with hydrogen and face each other across a gap.", "check_against_measurements": {"summary": "Barriers for holes were compared with 18 photoemission values from three groups, mostly of simple oxides on GaN. A change of insulator within one group's values was 0.63 eV off, against 1.03 eV for predicting no change, but among the metal oxides alone it was hardly better than predicting no change. Barriers for electrons failed the same check (1.6 eV off, no better than no change), and oxynitrides, the interface's own dipole and the other properties are unchecked.", "properties": {"barrier for holes": {"bar": "missed, with an error in a change of 0.63 eV, where 0.5 was allowed and predicting no change gives 1.03", "least_change_taken_as_resolved": "0.65 eV"}}, "failed": {"barrier for electrons": "an error in a change of 1.63 eV, against a bar of 0.50 and 1.60 for predicting no change"}}, "known_limit": "Against 12 measured cases on GaN and SiC, ten of this method's conduction edges were within about 0.8 eV, as often high as low. MgO's was about 3 eV too low, and that of an oxide of Al and Ti 1.5 eV too high. So a change in the barrier for electrons between insulators was no better than predicting none.", "caveats": ["By our own rule, a cell is partly crystallised if its cations' strongest Bragg peak is over half a perfect crystal's. Glassy ones have 0.15 to 0.4 of it, and some lie between.", "The hybrid's gaps of these glasses can miss those of real films by about 2 eV either way. Silica's is 9.9 eV against a measured 8.9 (Afanas'ev and Stesmans, 2000), and MgO's barriers on GaN are 2.3 eV for holes and 0.1 for electrons, against a measured 1.2 and 2.8 (Supardan and colleagues, 2019)."], "against_photoemission": "This very pair wasn't compared. In the check's Al₂O₃ on 4H-SiC, the insulator's conduction edge over the channel's valence edge is 0.82 eV below one group's measured value, and the barrier for holes is 0.71 eV above one group's measured value. Nitrogen moves the valence edge, and this design may miss by another amount.", "quench_ps": 13.8, "partly_crystallised": false, "strongest_bragg_peak_of_the_cations": 0.309, "barriers_ev": {"electrons": 0.364, "holes": 2.096}, "r2scan_gap_at_one_k_point_ev": 2.535, "largest_force_left_ev_angstrom": 0.047, "structure_from_learned_potential": {"lattice_angstrom": [[9.228, 5.328, 0.0], [-9.228, 5.328, 0.0], [0.0, 0.0, 44.752]], "sites_fractional": [["Si", 0.0046, 0.4997, 0.6149], ["Si", 0.1665, 0.837, 0.6131], ["Si", 0.0008, 0.0018, 0.6125], ["Si", 0.1703, 0.3383, 0.6135], ["Si", 0.3419, 0.6689, 0.6142], ["Si", 0.3385, 0.1693, 0.6125], ["Si", 0.505, 0.5016, 0.6125], ["Si", 0.6698, 0.8327, 0.6132], ["Si", 0.5021, 0.9994, 0.6112], ["Si", 0.6723, 0.3325, 0.6108], ["Si", 0.8365, 0.6697, 0.6121], ["Si", 0.8368, 0.1707, 0.6129], ["C", 0.1716, 0.6697, 0.6009], ["C", 0.3346, 0.0007, 0.5987], ["C", 0.1705, 0.1702, 0.5997], ["C", 0.337, 0.5016, 0.5988], ["C", 0.5038, 0.8339, 0.5983], ["C", 0.5043, 0.3346, 0.598], ["C", 0.6697, 0.6679, 0.5981], ["C", 0.8341, 0.0019, 0.599], ["C", 0.669, 0.1657, 0.5976], ["C", 0.8386, 0.5023, 0.5992], ["C", 0.0021, 0.8349, 0.5978], ["C", 0.0037, 0.3348, 0.5986], ["Si", 0.1675, 0.6671, 0.5573], ["Si", 0.3331, 0.9999, 0.5562], ["Si", 0.1673, 0.1677, 0.5567], ["Si", 0.3337, 0.5003, 0.5565], ["Si", 0.5005, 0.833, 0.5562], ["Si", 0.5005, 0.3336, 0.556], ["Si", 0.667, 0.667, 0.5561], ["Si", 0.8331, 0.0003, 0.5566], ["Si", 0.6671, 0.1662, 0.5557], ["Si", 0.8346, 0.5006, 0.5565], ["Si", 0.0003, 0.8334, 0.556], ["Si", 0.0008, 0.3336, 0.5565], ["C", 0.1667, 0.5, 0.5421], ["C", 0.3333, 0.8333, 0.5421], ["C", 0.1667, 1.0, 0.5421], ["C", 0.3333, 0.3333, 0.5421], ["C", 0.5, 0.6667, 0.5421], ["C", 0.5, 0.1667, 0.5421], ["C", 0.6667, 0.5, 0.5421], ["C", 0.8333, 0.8333, 0.5421], ["C", 0.6667, 1.0, 0.5421], ["C", 0.8333, 0.3333, 0.5421], ["C", 0.0, 0.6667, 0.5421], ["C", 0.0, 0.1667, 0.5421], ["Si", 0.1667, 0.5, 0.4998], ["Si", 0.3333, 0.8333, 0.4998], ["Si", 0.1667, 1.0, 0.4998], ["Si", 0.3333, 0.3333, 0.4998], ["Si", 0.5, 0.6667, 0.4998], ["Si", 0.5, 0.1667, 0.4998], ["Si", 0.6667, 0.5, 0.4998], ["Si", 0.8333, 0.8333, 0.4998], ["Si", 0.6667, 1.0, 0.4998], ["Si", 0.8333, 0.3333, 0.4998], ["Si", 0.0, 0.6667, 0.4998], ["Si", 0.0, 0.1667, 0.4998], ["C", 0.1667, 0.6667, 0.4857], ["C", 0.3333, 0.0, 0.4857], ["C", 0.1667, 0.1667, 0.4857], ["C", 0.3333, 0.5, 0.4857], ["C", 0.5, 0.8333, 0.4857], ["C", 0.5, 0.3333, 0.4857], ["C", 0.6667, 0.6667, 0.4857], ["C", 0.8333, 0.0, 0.4857], ["C", 0.6667, 0.1667, 0.4857], ["C", 0.8333, 0.5, 0.4857], ["C", 0.0, 0.8333, 0.4857], ["C", 0.0, 0.3333, 0.4857], ["Si", 0.1667, 0.6667, 0.4436], ["Si", 0.3333, 0.0, 0.4436], ["Si", 0.1667, 0.1667, 0.4436], ["Si", 0.3333, 0.5, 0.4436], ["Si", 0.5, 0.8333, 0.4436], ["Si", 0.5, 0.3333, 0.4436], ["Si", 0.6667, 0.6667, 0.4436], ["Si", 0.8333, 0.0, 0.4436], ["Si", 0.6667, 0.1667, 0.4436], ["Si", 0.8333, 0.5, 0.4436], ["Si", 0.0, 0.8333, 0.4436], ["Si", 0.0, 0.3333, 0.4436], ["C", 1.0, 0.5, 0.4296], ["C", 0.1667, 0.8333, 0.4296], ["C", 0.0, 0.0, 0.4296], ["C", 0.1667, 0.3333, 0.4296], ["C", 0.3333, 0.6667, 0.4296], ["C", 0.3333, 0.1667, 0.4296], ["C", 0.5, 0.5, 0.4296], ["C", 0.6667, 0.8333, 0.4296], ["C", 0.5, 1.0, 0.4296], ["C", 0.6667, 0.3333, 0.4296], ["C", 0.8333, 0.6667, 0.4296], ["C", 0.8333, 0.1667, 0.4296], ["Si", 1.0, 0.5, 0.3873], ["Si", 0.1667, 0.8333, 0.3873], ["Si", 0.0, 0.0, 0.3873], ["Si", 0.1667, 0.3333, 0.3873], ["Si", 0.3333, 0.6667, 0.3873], ["Si", 0.3333, 0.1667, 0.3873], ["Si", 0.5, 0.5, 0.3873], ["Si", 0.6667, 0.8333, 0.3873], ["Si", 0.5, 1.0, 0.3873], ["Si", 0.6667, 0.3333, 0.3873], ["Si", 0.8333, 0.6667, 0.3873], ["Si", 0.8333, 0.1667, 0.3873], ["C", 0.1667, 0.6667, 0.3732], ["C", 0.3333, 0.0, 0.3732], ["C", 0.1667, 0.1667, 0.3732], ["C", 0.3333, 0.5, 0.3732], ["C", 0.5, 0.8333, 0.3732], ["C", 0.5, 0.3333, 0.3732], ["C", 0.6667, 0.6667, 0.3732], ["C", 0.8333, 0.0, 0.3732], ["C", 0.6667, 0.1667, 0.3732], ["C", 0.8333, 0.5, 0.3732], ["C", 0.0, 0.8333, 0.3732], ["C", 0.0, 0.3333, 0.3732], ["H", 0.1667, 0.6667, 0.3493], ["H", 0.3333, 0.0, 0.3493], ["H", 0.1667, 0.1667, 0.3493], ["H", 0.3333, 0.5, 0.3493], ["H", 0.5, 0.8333, 0.3493], ["H", 0.5, 0.3333, 0.3493], ["H", 0.6667, 0.6667, 0.3493], ["H", 0.8333, 0.0, 0.3493], ["H", 0.6667, 0.1667, 0.3493], ["H", 0.8333, 0.5, 0.3493], ["H", 0.0, 0.8333, 0.3493], ["H", 0.0, 0.3333, 0.3493], ["Si", 0.002, 0.5043, 0.0014], ["Si", 0.1665, 0.8393, 0.999], ["Si", 0.9996, 0.0069, 0.0022], ["Si", 0.1692, 0.3383, 0.0017], ["Si", 0.3313, 0.669, 0.0001], ["Si", 0.3327, 0.1746, 0.9993], ["Si", 0.5014, 0.506, 0.0003], ["Si", 0.6636, 0.8369, 0.997], ["Si", 0.5015, 0.0055, 0.9983], ["Si", 0.669, 0.3377, 0.999], ["Si", 0.8336, 0.6702, 0.0029], ["Si", 0.8387, 0.1688, 0.9979], ["C", 0.1668, 0.6719, 0.0137], ["C", 0.3339, 0.0054, 0.0124], ["C", 0.166, 0.171, 0.0151], ["C", 0.3347, 0.5044, 0.0149], ["C", 0.4982, 0.8362, 0.0132], ["C", 0.503, 0.3385, 0.0135], ["C", 0.667, 0.672, 0.0135], ["C", 0.8302, 0.0015, 0.0136], ["C", 0.6711, 0.1712, 0.0123], ["C", 0.8349, 0.5032, 0.0147], ["C", 0.0005, 0.8384, 0.0148], ["C", 0.0008, 0.3366, 0.0137], ["Si", 0.1671, 0.668, 0.0562], ["Si", 0.3336, 0.0009, 0.0554], ["Si", 0.1668, 0.1674, 0.0568], ["Si", 0.3338, 0.5008, 0.0566], ["Si", 0.4999, 0.834, 0.0555], ["Si", 0.5006, 0.334, 0.0559], ["Si", 0.6663, 0.668, 0.0561], ["Si", 0.8318, 1.0, 0.056], ["Si", 0.6676, 0.1672, 0.0553], ["Si", 0.8333, 0.5, 0.0567], ["Si", 0.0004, 0.8344, 0.0568], ["Si", 0.9996, 0.3333, 0.0563], ["C", 0.1667, 0.5, 0.0702], ["C", 0.3333, 0.8333, 0.0702], ["C", 0.1667, 1.0, 0.0702], ["C", 0.3333, 0.3333, 0.0702], ["C", 0.5, 0.6667, 0.0702], ["C", 0.5, 0.1667, 0.0702], ["C", 0.6667, 0.5, 0.0702], ["C", 0.8333, 0.8333, 0.0702], ["C", 0.6667, 1.0, 0.0702], ["C", 0.8333, 0.3333, 0.0702], ["C", 0.0, 0.6667, 0.0702], ["C", 0.0, 0.1667, 0.0702], ["Si", 0.1667, 0.5, 0.1125], ["Si", 0.3333, 0.8333, 0.1125], ["Si", 0.1667, 1.0, 0.1125], ["Si", 0.3333, 0.3333, 0.1125], ["Si", 0.5, 0.6667, 0.1125], ["Si", 0.5, 0.1667, 0.1125], ["Si", 0.6667, 0.5, 0.1125], ["Si", 0.8333, 0.8333, 0.1125], ["Si", 0.6667, 1.0, 0.1125], ["Si", 0.8333, 0.3333, 0.1125], ["Si", 0.0, 0.6667, 0.1125], ["Si", 0.0, 0.1667, 0.1125], ["C", 0.1667, 0.6667, 0.1266], ["C", 0.3333, 0.0, 0.1266], ["C", 0.1667, 0.1667, 0.1266], ["C", 0.3333, 0.5, 0.1266], ["C", 0.5, 0.8333, 0.1266], ["C", 0.5, 0.3333, 0.1266], ["C", 0.6667, 0.6667, 0.1266], ["C", 0.8333, 0.0, 0.1266], ["C", 0.6667, 0.1667, 0.1266], ["C", 0.8333, 0.5, 0.1266], ["C", 0.0, 0.8333, 0.1266], ["C", 0.0, 0.3333, 0.1266], ["Si", 0.1667, 0.6667, 0.1688], ["Si", 0.3333, 0.0, 0.1688], ["Si", 0.1667, 0.1667, 0.1688], ["Si", 0.3333, 0.5, 0.1688], ["Si", 0.5, 0.8333, 0.1688], ["Si", 0.5, 0.3333, 0.1688], ["Si", 0.6667, 0.6667, 0.1688], ["Si", 0.8333, 0.0, 0.1688], ["Si", 0.6667, 0.1667, 0.1688], ["Si", 0.8333, 0.5, 0.1688], ["Si", 0.0, 0.8333, 0.1688], ["Si", 0.0, 0.3333, 0.1688], ["C", 1.0, 0.5, 0.1827], ["C", 0.1667, 0.8333, 0.1827], ["C", 0.0, 0.0, 0.1827], ["C", 0.1667, 0.3333, 0.1827], ["C", 0.3333, 0.6667, 0.1827], ["C", 0.3333, 0.1667, 0.1827], ["C", 0.5, 0.5, 0.1827], ["C", 0.6667, 0.8333, 0.1827], ["C", 0.5, 1.0, 0.1827], ["C", 0.6667, 0.3333, 0.1827], ["C", 0.8333, 0.6667, 0.1827], ["C", 0.8333, 0.1667, 0.1827], ["Si", 1.0, 0.5, 0.225], ["Si", 0.1667, 0.8333, 0.225], ["Si", 0.0, 0.0, 0.225], ["Si", 0.1667, 0.3333, 0.225], ["Si", 0.3333, 0.6667, 0.225], ["Si", 0.3333, 0.1667, 0.225], ["Si", 0.5, 0.5, 0.225], ["Si", 0.6667, 0.8333, 0.225], ["Si", 0.5, 1.0, 0.225], ["Si", 0.6667, 0.3333, 0.225], ["Si", 0.8333, 0.6667, 0.225], ["Si", 0.8333, 0.1667, 0.225], ["C", 0.1667, 0.6667, 0.2391], ["C", 0.3333, 0.0, 0.2391], ["C", 0.1667, 0.1667, 0.2391], ["C", 0.3333, 0.5, 0.2391], ["C", 0.5, 0.8333, 0.2391], ["C", 0.5, 0.3333, 0.2391], ["C", 0.6667, 0.6667, 0.2391], ["C", 0.8333, 0.0, 0.2391], ["C", 0.6667, 0.1667, 0.2391], ["C", 0.8333, 0.5, 0.2391], ["C", 0.0, 0.8333, 0.2391], ["C", 0.0, 0.3333, 0.2391], ["H", 0.1667, 0.6667, 0.2631], ["H", 0.3333, 0.0, 0.2631], ["H", 0.1667, 0.1667, 0.2631], ["H", 0.3333, 0.5, 0.2631], ["H", 0.5, 0.8333, 0.2631], ["H", 0.5, 0.3333, 0.2631], ["H", 0.6667, 0.6667, 0.2631], ["H", 0.8333, 0.0, 0.2631], ["H", 0.6667, 0.1667, 0.2631], ["H", 0.8333, 0.5, 0.2631], ["H", 0.0, 0.8333, 0.2631], ["H", 0.0, 0.3333, 0.2631], ["O", 0.9549, 0.3817, 0.9041], ["O", 0.8519, 0.5327, 0.755], ["Al", 0.7847, 0.2523, 0.8866], ["O", 0.3372, 0.5041, 0.9211], ["N", 0.657, 0.0143, 0.6967], ["Al", 0.6926, 0.1862, 0.674], ["Al", 0.3259, 0.3638, 0.76], ["O", 0.1305, 0.2168, 0.9123], ["O", 0.0156, 0.1905, 0.6958], ["O", 0.2397, 0.3124, 0.7998], ["Al", 0.8441, 0.511, 0.9486], ["N", 0.3468, 0.3241, 0.7104], ["O", 0.3452, 0.6085, 0.8624], ["N", 0.7289, 0.0777, 0.9059], ["Al", 0.5709, 0.2072, 0.7913], ["Al", 0.5566, 0.3969, 0.8839], ["Al", 0.0477, 0.9602, 0.8632], ["Al", 0.5237, 0.8495, 0.6712], ["O", 0.8653, 0.1628, 0.9613], ["O", 0.9943, 0.994, 0.6482], ["O", 0.0083, 0.4882, 0.6506], ["O", 0.6631, 0.901, 0.8494], ["O", 0.5408, 0.6712, 0.6985], ["O", 0.3247, 0.2015, 0.9644], ["O", 0.1423, 0.0025, 0.6981], ["O", 0.8598, 0.7204, 0.8081], ["Al", 0.3298, 0.7399, 0.8834], ["N", 0.4905, 0.3452, 0.7706], ["Al", 0.347, 0.3536, 0.9442], ["O", 0.1756, 0.5047, 0.7007], ["Zr", 0.5329, 0.3125, 0.7266], ["N", 0.5672, 0.8569, 0.7542], ["Al", 0.7242, 0.0041, 0.7764], ["O", 0.7131, 0.6787, 0.7535], ["Al", 0.9934, 0.8592, 0.6701], ["O", 0.8403, 0.6888, 0.649], ["Zr", 0.9261, 0.7299, 0.7334], ["O", 0.6924, 0.3634, 0.9628], ["O", 0.4015, 0.5605, 0.755], ["Zr", 0.6875, 0.533, 0.7877], ["O", 0.9758, 0.3415, 0.7908], ["Al", 0.9721, 0.7053, 0.8344], ["O", 0.4261, 0.3133, 0.9129], ["Al", 0.3991, 0.3348, 0.8189], ["Al", 0.3918, 0.7074, 0.7719], ["Al", 0.8185, 0.7008, 0.8971], ["N", 0.0692, 0.8822, 0.763], ["O", 0.9436, 0.7724, 0.8683], ["N", 0.5488, 0.5276, 0.8186], ["N", 0.5143, 0.4959, 0.6511], ["O", 0.8381, 0.2236, 0.8484], ["Al", 0.3089, 0.0072, 0.838], ["O", 0.0626, 0.7076, 0.7077], ["O", 0.3727, 0.6752, 0.6506], ["Zr", 0.8607, 0.3496, 0.748], ["Al", 0.8408, 0.0564, 0.8404], ["O", 0.9093, 0.8656, 0.9178], ["O", 0.318, 0.6532, 0.963], ["O", 0.8357, 0.1912, 0.6494], ["O", 0.3618, 0.1766, 0.6494], ["Al", 0.8408, 0.1232, 0.7104], ["O", 0.1786, 0.3495, 0.9647], ["O", 0.9522, 0.0478, 0.8682], ["O", 0.8489, 0.6702, 0.9651], ["O", 0.6477, 0.226, 0.7532], ["Al", 0.4756, 0.6737, 0.9405], ["Zr", 0.3457, 0.4858, 0.6809], ["Al", 0.5763, 0.7001, 0.7372], ["Al", 0.583, 0.9468, 0.8806], ["O", 0.6187, 0.059, 0.8008], ["O", 0.1644, 0.646, 0.9028], ["O", 0.6419, 0.5955, 0.8838], ["O", 0.4487, 0.7374, 0.8093], ["O", 0.1423, 0.838, 0.9627], ["N", 0.852, 0.3091, 0.7036], ["Zr", 0.53, 0.6597, 0.8469], ["Al", 0.4702, 0.9051, 0.8198], ["O", 0.5015, 0.9919, 0.6484], ["O", 0.4906, 0.5148, 0.9633], ["O", 0.3931, 0.3439, 0.8597], ["O", 0.6589, 0.8167, 0.6502], ["N", 0.8996, 0.0315, 0.8015], ["Zr", 0.1472, 0.4771, 0.9327], ["Al", 0.9906, 0.8433, 0.9508], ["O", 0.7317, 0.3672, 0.8054], ["N", 0.4844, 0.8081, 0.9097], ["O", 0.102, 0.9171, 0.8274], ["O", 0.6764, 0.3311, 0.8822], ["Al", 0.2079, 0.6785, 0.7126], ["N", 0.6458, 0.8328, 0.9587], ["Al", 0.5286, 0.3378, 0.6657], ["O", 0.8809, 0.5874, 0.9123], ["Al", 0.8902, 0.3773, 0.8228], ["O", 0.4282, 0.1771, 0.8193], ["O", 0.9993, 0.5056, 0.9634], ["O", 0.6675, 0.3161, 0.6477], ["Al", 0.2746, 0.2301, 0.8885], ["O", 0.5118, 0.0156, 0.9623], ["O", 0.6434, 0.472, 0.6974], ["Al", 0.0471, 0.2192, 0.7845], ["Al", 0.5982, 0.9575, 0.938], ["Zr", 0.3181, 0.9897, 0.6821], ["O", 0.157, 0.8573, 0.6504], ["O", 0.5196, 0.182, 0.691], ["Al", 0.9912, 0.548, 0.8857], ["O", 0.8449, 0.7888, 0.6975], ["N", 0.4125, 0.9205, 0.8587], ["O", 0.2465, 0.719, 0.7543], ["O", 0.848, 0.1316, 0.7506], ["Al", 0.1535, 0.1687, 0.712], ["Al", 0.9794, 0.9045, 0.7951], ["Al", 0.5109, 0.9542, 0.7258], ["O", 0.3875, 0.0175, 0.7403], ["Al", 0.0144, 0.3608, 0.676], ["O", 0.231, 0.0607, 0.8722], ["Al", 0.247, 0.8913, 0.7647], ["Al", 0.6833, 0.6591, 0.6739], ["N", 0.9776, 0.5471, 0.8451], ["Zr", 0.9224, 0.0766, 0.9258], ["O", 0.3212, 0.9114, 0.8021], ["O", 0.1748, 0.3585, 0.6508], ["O", 0.1408, 0.2216, 0.7506], ["O", 0.9969, 0.001, 0.965], ["N", 0.371, 0.8356, 0.6973]]}, "structure_after_r2scan": {"lattice_angstrom": [[9.228, 5.328, 0.0], [-9.228, 5.328, 0.0], [0.0, 0.0, 44.752]], "sites_fractional": [["Si", 0.0017, 0.4959, 0.6149], ["Si", 0.1639, 0.8337, 0.6133], ["Si", 0.9986, 0.9993, 0.6123], ["Si", 0.1674, 0.3342, 0.6129], ["Si", 0.3388, 0.6654, 0.6137], ["Si", 0.3358, 0.1657, 0.6126], ["Si", 0.5017, 0.4977, 0.6122], ["Si", 0.6674, 0.8294, 0.613], ["Si", 0.5011, 0.998, 0.6114], ["Si", 0.6693, 0.3295, 0.6111], ["Si", 0.8344, 0.6674, 0.6119], ["Si", 0.8343, 0.1674, 0.6126], ["C", 0.1687, 0.6667, 0.601], ["C", 0.3329, 0.9978, 0.599], ["C", 0.1686, 0.167, 0.5995], ["C", 0.3343, 0.4986, 0.5985], ["C", 0.5018, 0.8321, 0.5985], ["C", 0.5019, 0.3313, 0.598], ["C", 0.6674, 0.6651, 0.598], ["C", 0.832, 0.9992, 0.599], ["C", 0.6673, 0.1639, 0.5976], ["C", 0.836, 0.4996, 0.5995], ["C", 0.0004, 0.8327, 0.5978], ["C", 0.0012, 0.3318, 0.5984], ["Si", 0.1669, 0.6666, 0.5573], ["Si", 0.3328, 0.9993, 0.5563], ["Si", 0.1671, 0.167, 0.5566], ["Si", 0.3333, 0.4998, 0.5564], ["Si", 0.5004, 0.8329, 0.5563], ["Si", 0.5001, 0.333, 0.556], ["Si", 0.6666, 0.6664, 0.5561], ["Si", 0.8326, 0.9998, 0.5565], ["Si", 0.6668, 0.1659, 0.5558], ["Si", 0.8341, 0.5001, 0.5566], ["Si", 0.0001, 0.833, 0.5561], ["Si", 0.0003, 0.333, 0.5564], ["C", 0.1667, 0.5, 0.5421], ["C", 0.3333, 0.8333, 0.5421], ["C", 0.1667, 1.0, 0.5421], ["C", 0.3333, 0.3333, 0.5421], ["C", 0.5, 0.6667, 0.5421], ["C", 0.5, 0.1667, 0.5421], ["C", 0.6667, 0.5, 0.5421], ["C", 0.8333, 0.8333, 0.5421], ["C", 0.6667, 1.0, 0.5421], ["C", 0.8333, 0.3333, 0.5421], ["C", 0.0, 0.6667, 0.5421], ["C", 0.0, 0.1667, 0.5421], ["Si", 0.1667, 0.5, 0.4998], ["Si", 0.3333, 0.8333, 0.4998], ["Si", 0.1667, 1.0, 0.4998], ["Si", 0.3333, 0.3333, 0.4998], ["Si", 0.5, 0.6667, 0.4998], ["Si", 0.5, 0.1667, 0.4998], ["Si", 0.6667, 0.5, 0.4998], ["Si", 0.8333, 0.8333, 0.4998], ["Si", 0.6667, 1.0, 0.4998], ["Si", 0.8333, 0.3333, 0.4998], ["Si", 0.0, 0.6667, 0.4998], ["Si", 0.0, 0.1667, 0.4998], ["C", 0.1667, 0.6667, 0.4857], ["C", 0.3333, 0.0, 0.4857], ["C", 0.1667, 0.1667, 0.4857], ["C", 0.3333, 0.5, 0.4857], ["C", 0.5, 0.8333, 0.4857], ["C", 0.5, 0.3333, 0.4857], ["C", 0.6667, 0.6667, 0.4857], ["C", 0.8333, 0.0, 0.4857], ["C", 0.6667, 0.1667, 0.4857], ["C", 0.8333, 0.5, 0.4857], ["C", 0.0, 0.8333, 0.4857], ["C", 0.0, 0.3333, 0.4857], ["Si", 0.1667, 0.6667, 0.4436], ["Si", 0.3333, 0.0, 0.4436], ["Si", 0.1667, 0.1667, 0.4436], ["Si", 0.3333, 0.5, 0.4436], ["Si", 0.5, 0.8333, 0.4436], ["Si", 0.5, 0.3333, 0.4436], ["Si", 0.6667, 0.6667, 0.4436], ["Si", 0.8333, 0.0, 0.4436], ["Si", 0.6667, 0.1667, 0.4436], ["Si", 0.8333, 0.5, 0.4436], ["Si", 0.0, 0.8333, 0.4436], ["Si", 0.0, 0.3333, 0.4436], ["C", 1.0, 0.5, 0.4296], ["C", 0.1667, 0.8333, 0.4296], ["C", 0.0, 0.0, 0.4296], ["C", 0.1667, 0.3333, 0.4296], ["C", 0.3333, 0.6667, 0.4296], ["C", 0.3333, 0.1667, 0.4296], ["C", 0.5, 0.5, 0.4296], ["C", 0.6667, 0.8333, 0.4296], ["C", 0.5, 1.0, 0.4296], ["C", 0.6667, 0.3333, 0.4296], ["C", 0.8333, 0.6667, 0.4296], ["C", 0.8333, 0.1667, 0.4296], ["Si", 1.0, 0.5, 0.3873], ["Si", 0.1667, 0.8333, 0.3873], ["Si", 0.0, 0.0, 0.3873], ["Si", 0.1667, 0.3333, 0.3873], ["Si", 0.3333, 0.6667, 0.3873], ["Si", 0.3333, 0.1667, 0.3873], ["Si", 0.5, 0.5, 0.3873], ["Si", 0.6667, 0.8333, 0.3873], ["Si", 0.5, 1.0, 0.3873], ["Si", 0.6667, 0.3333, 0.3873], ["Si", 0.8333, 0.6667, 0.3873], ["Si", 0.8333, 0.1667, 0.3873], ["C", 0.1667, 0.6667, 0.3732], ["C", 0.3333, 0.0, 0.3732], ["C", 0.1667, 0.1667, 0.3732], ["C", 0.3333, 0.5, 0.3732], ["C", 0.5, 0.8333, 0.3732], ["C", 0.5, 0.3333, 0.3732], ["C", 0.6667, 0.6667, 0.3732], ["C", 0.8333, 0.0, 0.3732], ["C", 0.6667, 0.1667, 0.3732], ["C", 0.8333, 0.5, 0.3732], ["C", 0.0, 0.8333, 0.3732], ["C", 0.0, 0.3333, 0.3732], ["H", 0.1667, 0.6667, 0.3493], ["H", 0.3333, 0.0, 0.3493], ["H", 0.1667, 0.1667, 0.3493], ["H", 0.3333, 0.5, 0.3493], ["H", 0.5, 0.8333, 0.3493], ["H", 0.5, 0.3333, 0.3493], ["H", 0.6667, 0.6667, 0.3493], ["H", 0.8333, 0.0, 0.3493], ["H", 0.6667, 0.1667, 0.3493], ["H", 0.8333, 0.5, 0.3493], ["H", 0.0, 0.8333, 0.3493], ["H", 0.0, 0.3333, 0.3493], ["Si", 0.0005, 0.5006, 0.0011], ["Si", 0.1651, 0.8365, 0.9987], ["Si", 0.9969, 0.0024, 0.0017], ["Si", 0.1675, 0.334, 0.0017], ["Si", 0.3286, 0.6647, 0.9998], ["Si", 0.3309, 0.1705, 0.9996], ["Si", 0.4995, 0.5023, 0.0003], ["Si", 0.6608, 0.8334, 0.9963], ["Si", 0.4986, 0.0015, 0.9981], ["Si", 0.6656, 0.3338, 0.9992], ["Si", 0.832, 0.6664, 0.0025], ["Si", 0.837, 0.1658, 0.9977], ["C", 0.1649, 0.6689, 0.0134], ["C", 0.3324, 0.0023, 0.0125], ["C", 0.1636, 0.1666, 0.015], ["C", 0.3332, 0.5011, 0.0148], ["C", 0.4963, 0.8329, 0.0129], ["C", 0.5007, 0.3355, 0.0137], ["C", 0.6658, 0.6692, 0.013], ["C", 0.8285, 0.9985, 0.0133], ["C", 0.6688, 0.1676, 0.0121], ["C", 0.8333, 0.4998, 0.0145], ["C", 0.9987, 0.8351, 0.0145], ["C", 0.9996, 0.3337, 0.0136], ["Si", 0.1667, 0.6675, 0.056], ["Si", 0.3332, 0.0002, 0.0554], ["Si", 0.1661, 0.1665, 0.0567], ["Si", 0.3336, 0.5003, 0.0565], ["Si", 0.4995, 0.8332, 0.0554], ["Si", 0.5002, 0.3336, 0.056], ["Si", 0.6661, 0.6676, 0.0559], ["Si", 0.8313, 0.9993, 0.0557], ["Si", 0.6673, 0.1665, 0.0552], ["Si", 0.8332, 0.4995, 0.0566], ["Si", 0.0001, 0.8338, 0.0566], ["Si", 0.9994, 0.3328, 0.0562], ["C", 0.1667, 0.5, 0.0702], ["C", 0.3333, 0.8333, 0.0702], ["C", 0.1667, 1.0, 0.0702], ["C", 0.3333, 0.3333, 0.0702], ["C", 0.5, 0.6667, 0.0702], ["C", 0.5, 0.1667, 0.0702], ["C", 0.6667, 0.5, 0.0702], ["C", 0.8333, 0.8333, 0.0702], ["C", 0.6667, 1.0, 0.0702], ["C", 0.8333, 0.3333, 0.0702], ["C", 0.0, 0.6667, 0.0702], ["C", 0.0, 0.1667, 0.0702], ["Si", 0.1667, 0.5, 0.1125], ["Si", 0.3333, 0.8333, 0.1125], ["Si", 0.1667, 1.0, 0.1125], ["Si", 0.3333, 0.3333, 0.1125], ["Si", 0.5, 0.6667, 0.1125], ["Si", 0.5, 0.1667, 0.1125], ["Si", 0.6667, 0.5, 0.1125], ["Si", 0.8333, 0.8333, 0.1125], ["Si", 0.6667, 1.0, 0.1125], ["Si", 0.8333, 0.3333, 0.1125], ["Si", 0.0, 0.6667, 0.1125], ["Si", 0.0, 0.1667, 0.1125], ["C", 0.1667, 0.6667, 0.1266], ["C", 0.3333, 0.0, 0.1266], ["C", 0.1667, 0.1667, 0.1266], ["C", 0.3333, 0.5, 0.1266], ["C", 0.5, 0.8333, 0.1266], ["C", 0.5, 0.3333, 0.1266], ["C", 0.6667, 0.6667, 0.1266], ["C", 0.8333, 0.0, 0.1266], ["C", 0.6667, 0.1667, 0.1266], ["C", 0.8333, 0.5, 0.1266], ["C", 0.0, 0.8333, 0.1266], ["C", 0.0, 0.3333, 0.1266], ["Si", 0.1667, 0.6667, 0.1688], ["Si", 0.3333, 0.0, 0.1688], ["Si", 0.1667, 0.1667, 0.1688], ["Si", 0.3333, 0.5, 0.1688], ["Si", 0.5, 0.8333, 0.1688], ["Si", 0.5, 0.3333, 0.1688], ["Si", 0.6667, 0.6667, 0.1688], ["Si", 0.8333, 0.0, 0.1688], ["Si", 0.6667, 0.1667, 0.1688], ["Si", 0.8333, 0.5, 0.1688], ["Si", 0.0, 0.8333, 0.1688], ["Si", 0.0, 0.3333, 0.1688], ["C", 1.0, 0.5, 0.1827], ["C", 0.1667, 0.8333, 0.1827], ["C", 0.0, 0.0, 0.1827], ["C", 0.1667, 0.3333, 0.1827], ["C", 0.3333, 0.6667, 0.1827], ["C", 0.3333, 0.1667, 0.1827], ["C", 0.5, 0.5, 0.1827], ["C", 0.6667, 0.8333, 0.1827], ["C", 0.5, 1.0, 0.1827], ["C", 0.6667, 0.3333, 0.1827], ["C", 0.8333, 0.6667, 0.1827], ["C", 0.8333, 0.1667, 0.1827], ["Si", 1.0, 0.5, 0.225], ["Si", 0.1667, 0.8333, 0.225], ["Si", 0.0, 0.0, 0.225], ["Si", 0.1667, 0.3333, 0.225], ["Si", 0.3333, 0.6667, 0.225], ["Si", 0.3333, 0.1667, 0.225], ["Si", 0.5, 0.5, 0.225], ["Si", 0.6667, 0.8333, 0.225], ["Si", 0.5, 1.0, 0.225], ["Si", 0.6667, 0.3333, 0.225], ["Si", 0.8333, 0.6667, 0.225], ["Si", 0.8333, 0.1667, 0.225], ["C", 0.1667, 0.6667, 0.2391], ["C", 0.3333, 0.0, 0.2391], ["C", 0.1667, 0.1667, 0.2391], ["C", 0.3333, 0.5, 0.2391], ["C", 0.5, 0.8333, 0.2391], ["C", 0.5, 0.3333, 0.2391], ["C", 0.6667, 0.6667, 0.2391], ["C", 0.8333, 0.0, 0.2391], ["C", 0.6667, 0.1667, 0.2391], ["C", 0.8333, 0.5, 0.2391], ["C", 0.0, 0.8333, 0.2391], ["C", 0.0, 0.3333, 0.2391], ["H", 0.1667, 0.6667, 0.2631], ["H", 0.3333, 0.0, 0.2631], ["H", 0.1667, 0.1667, 0.2631], ["H", 0.3333, 0.5, 0.2631], ["H", 0.5, 0.8333, 0.2631], ["H", 0.5, 0.3333, 0.2631], ["H", 0.6667, 0.6667, 0.2631], ["H", 0.8333, 0.0, 0.2631], ["H", 0.6667, 0.1667, 0.2631], ["H", 0.8333, 0.5, 0.2631], ["H", 0.0, 0.8333, 0.2631], ["H", 0.0, 0.3333, 0.2631], ["O", 0.9397, 0.3603, 0.903], ["O", 0.7879, 0.4811, 0.7487], ["Al", 0.7683, 0.2318, 0.8858], ["O", 0.3268, 0.49, 0.9211], ["N", 0.6436, 0.9981, 0.6968], ["Al", 0.6755, 0.1661, 0.6727], ["Al", 0.3157, 0.3412, 0.7574], ["O", 0.1083, 0.1989, 0.9113], ["O", 0.0063, 0.1777, 0.695], ["O", 0.2207, 0.2829, 0.799], ["Al", 0.8381, 0.5009, 0.9489], ["N", 0.344, 0.317, 0.7102], ["O", 0.3252, 0.5851, 0.8622], ["N", 0.7117, 0.0581, 0.9054], ["Al", 0.5538, 0.185, 0.7905], ["Al", 0.5388, 0.3755, 0.8832], ["Al", 0.0305, 0.9348, 0.8639], ["Al", 0.5147, 0.8353, 0.6713], ["O", 0.8641, 0.1602, 0.9609], ["O", 0.9905, 0.9912, 0.6479], ["O", 0.0027, 0.4793, 0.6506], ["O", 0.646, 0.8781, 0.8491], ["O", 0.5319, 0.6641, 0.6981], ["O", 0.3237, 0.1946, 0.9646], ["O", 0.1335, 0.9911, 0.6977], ["O", 0.8413, 0.6944, 0.809], ["Al", 0.3132, 0.7191, 0.8831], ["N", 0.4777, 0.3236, 0.7699], ["Al", 0.3446, 0.346, 0.9447], ["O", 0.1663, 0.4895, 0.6999], ["Zr", 0.5557, 0.3217, 0.7272], ["N", 0.549, 0.8357, 0.7541], ["Al", 0.708, 0.9817, 0.7759], ["O", 0.6958, 0.6617, 0.7545], ["Al", 0.988, 0.8567, 0.6697], ["O", 0.8367, 0.687, 0.6487], ["Zr", 0.8986, 0.699, 0.7316], ["O", 0.6848, 0.3567, 0.963], ["O", 0.3876, 0.5392, 0.7546], ["Zr", 0.668, 0.5116, 0.7885], ["O", 0.9609, 0.3181, 0.79], ["Al", 0.9595, 0.6826, 0.8342], ["O", 0.4089, 0.2963, 0.9124], ["Al", 0.3776, 0.3089, 0.8187], ["Al", 0.3743, 0.6836, 0.7716], ["Al", 0.8039, 0.6794, 0.8973], ["N", 0.0417, 0.8429, 0.7628], ["O", 0.9292, 0.7461, 0.8683], ["N", 0.5258, 0.5015, 0.8185], ["N", 0.5083, 0.4899, 0.6507], ["O", 0.8199, 0.1991, 0.8476], ["Al", 0.2922, 0.9849, 0.8378], ["O", 0.0422, 0.6777, 0.709], ["O", 0.3684, 0.6688, 0.65], ["Zr", 0.8445, 0.3217, 0.748], ["Al", 0.8236, 0.0321, 0.8397], ["O", 0.9014, 0.8487, 0.917], ["O", 0.3131, 0.6436, 0.963], ["O", 0.8302, 0.1846, 0.6493], ["O", 0.3569, 0.1712, 0.6496], ["Al", 0.8294, 0.1048, 0.7092], ["O", 0.1766, 0.3397, 0.9647], ["O", 0.9341, 0.0218, 0.867], ["O", 0.8481, 0.6638, 0.9647], ["O", 0.628, 0.1927, 0.7524], ["Al", 0.4661, 0.6612, 0.9404], ["Zr", 0.338, 0.4757, 0.6802], ["Al", 0.5605, 0.6817, 0.7371], ["Al", 0.566, 0.9266, 0.8798], ["O", 0.6022, 0.0362, 0.8005], ["O", 0.1484, 0.6247, 0.9025], ["O", 0.6263, 0.575, 0.8838], ["O", 0.43, 0.714, 0.809], ["O", 0.1416, 0.8353, 0.9624], ["N", 0.84, 0.291, 0.7038], ["Zr", 0.5095, 0.6365, 0.8465], ["Al", 0.4517, 0.8825, 0.819], ["O", 0.5065, 0.9952, 0.6488], ["O", 0.4882, 0.5089, 0.963], ["O", 0.3727, 0.3188, 0.8595], ["O", 0.6536, 0.8092, 0.65], ["N", 0.8818, 0.0064, 0.8004], ["Zr", 0.1335, 0.4558, 0.9322], ["Al", 0.9885, 0.8361, 0.9501], ["O", 0.719, 0.3458, 0.8039], ["N", 0.469, 0.7899, 0.9092], ["O", 0.0853, 0.8935, 0.8274], ["O", 0.6572, 0.3076, 0.8807], ["Al", 0.1959, 0.6613, 0.7119], ["N", 0.6411, 0.827, 0.9577], ["Al", 0.5205, 0.3314, 0.6661], ["O", 0.865, 0.5644, 0.9119], ["Al", 0.8748, 0.3532, 0.8223], ["O", 0.4119, 0.1548, 0.8189], ["O", 0.9936, 0.4954, 0.963], ["O", 0.6588, 0.3081, 0.648], ["Al", 0.2547, 0.2088, 0.8889], ["O", 0.5032, 0.0058, 0.9621], ["O", 0.6443, 0.4766, 0.6957], ["Al", 0.0338, 0.1953, 0.7835], ["Al", 0.5805, 0.9414, 0.9371], ["Zr", 0.3137, 0.9836, 0.6834], ["O", 0.1522, 0.8523, 0.6508], ["O", 0.5148, 0.1789, 0.6921], ["Al", 0.9759, 0.5265, 0.8852], ["O", 0.8384, 0.7841, 0.6974], ["N", 0.3947, 0.8978, 0.858], ["O", 0.2294, 0.6936, 0.7538], ["O", 0.8329, 0.108, 0.7496], ["Al", 0.1475, 0.1591, 0.7107], ["Al", 0.959, 0.8768, 0.7948], ["Al", 0.4967, 0.9372, 0.7261], ["O", 0.3621, 0.9882, 0.7391], ["Al", 0.0024, 0.3457, 0.6751], ["O", 0.2136, 0.0385, 0.8727], ["Al", 0.2249, 0.8632, 0.764], ["Al", 0.6756, 0.6528, 0.6728], ["N", 0.9634, 0.5229, 0.8444], ["Zr", 0.9022, 0.0577, 0.9261], ["O", 0.3028, 0.8887, 0.8013], ["O", 0.1693, 0.3493, 0.6502], ["O", 0.1282, 0.2017, 0.7493], ["O", 0.9889, 0.9903, 0.9644], ["N", 0.3577, 0.8207, 0.6963]]}, "definitions": "The barrier for holes is the channel's valence edge less the insulator's, and that for electrons is the insulator's conduction edge less the channel's. By our own rule, the glass's valence edge passes over one filled level for every 20 anions, which in oxides usually puts it 0.2 to 0.7 eV under the highest, and with nitrogen can put it further. Its conduction edge passes over up to as many empty levels that are spread over fewer than ten atoms.", "run_times": ["r²SCAN and HSE06 on the channel's crystal (8 atoms): 8 s on 16 vCPUs (Intel Xeon).", "melt, quench and vibrations of the glass with PET-MAD, 6 runs (123 atoms): 2,378 to 3,156 s each on 4 vCPUs (AMD EPYC).", "r²SCAN relaxation of the glass in the DFT code, 6 runs (123 atoms): 131 to 449 s each on 16 vCPUs (Intel Xeon).", "levels of the glass in the DFT code, once with HSE06 and twice with dielectric-dependent PBE0, 6 runs (123 atoms): 229 to 323 s each on 16 vCPUs (Intel Xeon).", "melt and quench of the insulator on the channel with PET-MAD, 10 runs (292 atoms): 984 to 1,915 s each on 16 vCPUs (AMD EPYC, Intel Xeon).", "r²SCAN relaxation of the stack in the DFT code, 10 runs (388 atoms): 193 to 281 s each on 16 vCPUs (Intel Xeon)."]}